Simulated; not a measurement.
{"formula": "C18H4F10N2O", "space_group": "P1", "property": "Bader charges", "method": {"name": "r²SCAN+rVV10, with Bader's analysis of the density", "program": "our DFT code", "known_error": "In our tests on over 100 crystals, our DFT code's and VASP's mean charges of an element differed by 0.01 e in the median, and by about 0.3 e at most, in perchlorates, where our DFT code's match a calculation with all the electrons."}, "notes": ["Sites are numbered by element in the order of the structure's list, and are given only where an element's atoms differ by 0.05 e or more.", "A Bader charge is not an oxidation state: in a salt it's usually smaller, and in an alloy it also counts how the atoms share the space.", "Our own script averages the atoms' charges, and gives any maximum of the density on a bond between two like atoms of a non-metal or metalloid to those atoms."], "caution": "The crystal's structure or ground state is in some doubt; see the notes after the results.", "structure": {"cell": {"a": 4.608, "b": 6.406, "c": 13.433, "alpha": 76.92, "beta": 87.41, "gamma": 85.91}, "sites": [["C", "1a", 0, 0, 0], ["C", "1a", -0.0028, 0.4945, 0.7514], ["C", "1a", 0.0604, 0.7882, 0.9963], ["C", "1a", 0.0936, 0.2525, 0.2739], ["C", "1a", 0.1109, 0.6593, 0.6778], ["C", "1a", 0.1346, 0.5255, 0.3655], ["C", "1a", 0.2278, 0.4372, 0.2818], ["C", "1a", 0.2689, 0.6892, 0.9368], ["C", "1a", 0.4951, 0.7077, 0.1856], ["C", "1a", 0.6365, 0.7476, 0.8067], ["C", "1a", 0.7115, 0.7911, 0.1115], ["C", "1a", 0.7573, 0.9098, 0.7303], ["C", "1a", 0.7757, 0.0023, 0.0736], ["C", "1a", 0.7631, 0.5386, 0.8133], ["C", "1a", 0.7915, 0.2546, 0.4231], ["C", "1a", 0.879, 0.1623, 0.342], ["C", "1a", 0.9213, 0.4362, 0.4349], ["C", "1a", 0.9903, 0.8675, 0.6677], ["H", "1a", 0.111, 0.1321, 0.9539], ["H", "1a", 0.2869, 0.5141, 0.9544], ["H", "1a", 0.3703, 0.8301, 0.2168], ["H", "1a", 0.6715, 0.1392, 0.0982], ["O", "1a", 0.8849, 0.6591, 0.0642], ["N", "1a", 0.42, 0.8143, 0.868], ["N", "1a", 0.4444, 0.5066, 0.2096], ["F", "1a", 0.1033, 0.0256, 0.5984], ["F", "1a", 0.1194, 0.2964, 0.7636], ["F", "1a", 0.1686, 0.1634, 0.195], ["F", "1a", 0.2627, 0.6935, 0.384], ["F", "1a", 0.3352, 0.6182, 0.6184], ["F", "1a", 0.5853, 0.1698, 0.4892], ["F", "1a", 0.6463, 0.1103, 0.7175], ["F", "1a", 0.6627, 0.3745, 0.8835], ["F", "1a", 0.7493, -0.0082, 0.3282], ["F", "1a", 0.8423, 0.5219, 0.5142]], "relaxed_in": "r²SCAN+rVV10", "starting_structure": "a measured one from the Crystallography Open Database"}, "values": {"mean_charges_e": {"C": 0.55, "H": 0.11, "O": -1.14, "N": -1.26, "F": -0.67}, "charges_of_unlike_sites_e": {"C1": 0.03, "C2": 0.65, "C3": 0.45, "C4": 0.6, "C5": 0.66, "C6": 0.59, "C7": 0.55, "C8": 0.74, "C9": 0.74, "C10": 0.59, "C11": 0.45, "C12": 0.64, "C13": 0.01, "C14": 0.57, "C15": 0.66, "C16": 0.64, "C17": 0.65, "C18": 0.65}, "mean_basin_volumes_Å3": {"C": 8.5, "H": 6.3, "O": 14.4, "N": 15.6, "F": 15.3}}, "ground_state": {"method": "r²SCAN+rVV10", "program": "our DFT code", "energy_above_hull_meV_per_atom": 379, "magnetic_order": "none"}, "notes_on_the_results": {"notes": ["The basins leave out 2% of the cell, where the density is under 0.001 electrons per bohr³.", "The remaining notes are on the crystal's structure and ground state.", "Its volume ends 8% smaller than in the measured structure from which it began. The calculation leaves out thermal and zero-point expansion.", "In our tests on crystals of molecules, so narrow a gap in r²SCAN+rVV10 was typically 25 to 40% narrower than HSE06's, which may itself be too narrow."]}, "run_times": {"this_property": ["Our DFT code, r²SCAN+rVV10 single point with Bader charges (35 atoms, 120 k-points): 64 s on 16 vCPUs (Intel Xeon)."]}}